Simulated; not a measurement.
{"formula": "La2MgPtO6", "space_group": "R-3", "property": "effective masses", "method": {"name": "r²SCAN without spin–orbit coupling or phonons, as the bare bands' conductivity masses, averaged over each edge's carriers at 300 K", "program": "The DFT code and BoltzTraP2 26.3.1", "known_error": "We have no test on the edges of a gap that may lie between d levels, whose masses depend strongly on the functional."}, "notes": ["A carrier's mass is the harmonic mean over directions.", "The distance to the next band is the least at one k-point, among the states within 0.1 eV of the edge.", "Coordinates of k are in the reciprocal axes of the conventional cell.", "The remaining notes are on the crystal's structure and ground state.", "In our tests on compounds of Rh, Ir, Pd, Pt or Au with oxygen or a halogen, the gap in r²SCAN was typically 30 to 50% narrower than HSE06's, which may itself be too wide."], "values": {"electron_mass_mₑ": 1.9, "electron_masses_by_direction_mₑ": {"in the ab plane": 2.0, "along c": 1.6}, "electron_density_of_states_mass_mₑ": 3.7, "effective_density_of_conduction_states_at_300_K_per_cm3": 1.8e+20, "conduction_bottom_at": "zone-boundary point k = (0, 0.5, 1)", "distance_to_the_next_conduction_band_eV": 0.54, "hole_mass_mₑ": 2.3, "hole_masses_by_direction_mₑ": {"in the ab plane": 2.6, "along c": 1.9}, "hole_density_of_states_mass_mₑ": 4.7, "effective_density_of_valence_states_at_300_K_per_cm3": 2.6e+20, "valence_top_at": "zone-boundary point k = (0, 0.5, 1)", "distance_to_the_next_valence_band_eV": 0.19}, "structure": {"cell": {"a": 5.666, "c": 13.361}, "sites": [["La", "6c", 0, 0, 0.2508], ["Mg", "3a", 0, 0, 0], ["Pt", "3b", 0, 0, 0.5], ["O", "18f", 0.0028, 0.4247, 0.2496]], "relaxed_in": "r²SCAN", "starting_structure": "a calculated one from the Alexandria database"}, "ground_state": {"method": "r²SCAN", "program": "dft", "energy_above_hull_meV_per_atom": 8, "magnetic_order": "none"}, "notes_on_the_results": {"notes": ["The remaining notes are on the crystal's structure and ground state.", "The crystal lies 8 meV per atom above another structure of this formula, one built by analogy with a form of Pr₂MgPtO₆, in space group P2_1/c."]}, "run_times": {"this_property": ["r²SCAN single point with band energies (10 atoms, 4×4×4 k-mesh, bands at 74 k-points): 10 s on 4 vCPUs (AMD EPYC).", "r²SCAN single point with band energies, 4 runs (10 atoms, 4×4×4 k-mesh): from 5 s (bands at 204 k-points) to 9 s (bands at 320 k-points) on 16 vCPUs (AMD EPYC), summing to 28 s.", "BoltzTraP2, band interpolation and Boltzmann transport (10 atoms, 5 bands, 541 irreducible k-points): 5 s on 4 vCPUs (AMD EPYC).", "Together these used 8.5 vCPU-minutes."]}}